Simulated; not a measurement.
{"formula": "FeRuO4", "space_group": "P2_1/c", "property": "band gap and magnetic moments under pressure", "method": {"name": "r²SCAN+U (U = 2.5 eV on Fe), from cells of slightly less and more volume with the shape and atoms relaxed, at 0 K", "program": "dft", "known_error": "In our tests of r²SCAN on nine mostly stiff crystals without moments, the gap's dE/d ln V was on average 1.0 eV from the measured one and its dE/dP 7 meV per GPa, though a soft crystal's error per GPa can be many times that, and those tests say nothing of a magnet's slopes."}, "notes": ["The remaining notes are on the crystal's structure and ground state.", "r²SCAN+U can choose the wrong magnetic order, or give one to a crystal that really has none."], "caution": "The crystal's structure or ground state is in some doubt; see the notes after the results.", "structure": {"cell": {"a": 5.486, "b": 4.571, "c": 5.484, "beta": 113.27}, "sites": [["Fe", "2a", 0, 0, 0], ["Ru", "2d", 0.5, 0, 0.5], ["O", "4e", 0.1616, 0.1924, 0.3592], ["O", "4e", 0.3539, 0.7064, 0.6623]], "relaxed_in": "r²SCAN+U (U = 2.5 eV on Fe)", "starting_structure": "a calculated one from the Alexandria database"}, "values": {"gap_slope_with_pressure_meV_per_GPa": -17.9, "gap_slope_with_log_volume_eV": 3.78, "least_direct_gap_slope_with_log_volume_eV": 5.0, "log_moment_slope_with_log_volume": 0.51, "hydrostatic_bulk_modulus_GPa": 210}, "ground_state": {"method": "r²SCAN+U", "program": "dft", "energy_above_hull_meV_per_atom": 0, "band_gap_eV": 0.4, "magnetic_order": "antiferromagnetic"}, "notes_on_the_results": {"notes": ["With 2% less and more volume (steps of 0.02 in ln V), and the shape and atoms relaxed, in the same magnetic order, the pressure changes by +4.38 and −4.03 GPa, which is a bulk modulus of 210 GPa. Each 1% of volume changes a by 0.33%, b by 0.45% and c by 0.26%, and the angles too.", "The r²SCAN+U gap changes by −78 meV when squeezed and by +74 meV when stretched, so dE/d ln V is 3.78 eV and dE/dP is −17.9 meV per GPa.", "The least direct gap changes by −104 meV when squeezed and by +96 meV when stretched, so its dE/d ln V is 5.00 eV and its dE/dP is −23.8 meV per GPa.", "The integral of the spin density's size, which is 1.13 μB per atom, changes by −1.04% when squeezed and by +0.99% when stretched, so d ln m/d ln V is 0.51.", "The remaining notes are on the crystal's structure and ground state.", "The crystal has moments on Ru, which has no U, and in our tests on such compounds the gap in r²SCAN+U was typically a third of HSE06's.", "The ground state leaves out spin–orbit coupling, which is strong on Ru, and can change or remove the moments, and with them the order and any gap."]}, "run_times": {"this_property": ["r²SCAN+U relaxation in a fixed cell, 9 runs (12 atoms, 288 k-points, spin-polarised): from 28 s (2 steps) to 43 s (4 steps) on 16 vCPUs (AMD EPYC), summing to 5.3 min.", "r²SCAN+U single point with band energies, 3 runs (12 atoms, 288 k-points, spin-polarised): from 24 s (bands at 130 k-points) to 28 s (bands at 112 k-points) on 16 vCPUs (AMD EPYC), summing to 78 s.", "Together these used 1.8 vCPU-hours."]}}